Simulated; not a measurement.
{"formula": "La6SnBi5", "space_group": "C2/m", "property": "relaxed structure and formation energy", "method": {"name": "r²SCAN+rVV10", "program": "our DFT code"}, "notes": ["A learned potential took the relaxation's first steps, and DFT finished it. No distortion of lower symmetry was looked for, except any that an order of spins or orbitals brings, so the crystal may be unstable against one.", "The hull is built from a list of measured and predicted phases of these elements, in the same method. Most of those were relaxed by a learned potential and then loosely by DFT, which in a few left the potential's cell as it was.", "Without spin–orbit coupling, which lowers free atoms of Tl, Pb, Bi and Po, the cohesive energy is too high.", "The states at the Fermi level are averaged over about 0.1 eV.", "A label such as La1 counts that element's sites, in the structure's order.", "The formation energy is relative to double hcp La, grey Sn and rhombohedral Bi.", "Our list of phases has no other structure of this formula, so none was compared."], "values": {"formation_energy_eV_per_atom": -1.195, "energy_above_hull_meV_per_atom": 50, "cohesive_energy_eV_per_atom": 4.66, "band_gap_eV": 0.0, "states_at_fermi_level_per_eV_per_atom": 0.49, "unenhanced_sommerfeld_coefficient_mJ_per_K2_per_mol_of_atoms": 1.17, "density_g_per_cm3": 7.65, "volume_Å3_per_atom": 36.13, "magnetic_order": "none", "formation_energy_with_spin_orbit_eV_per_atom": -1.207, "band_gap_with_spin_orbit_eV": 0.0, "states_at_fermi_level_with_spin_orbit_per_eV_per_atom": 0.34, "dimensions_of_bonding": 3, "is_polar": false, "nearest_neighbours_Å": {"La–Sn": 3.29, "La–Bi": 3.3}, "neighbours": {"La1": "1 Sn at 3.29 Å and 5 Bi (2 at 3.30 and 3 at 3.32 Å)", "La2": "1 Sn at 3.29 Å and 5 Bi (1 at 3.30 and 4 at 3.31 Å)", "Sn": "6 La at 3.29 Å [octahedron]", "Bi1": "6 La (4 at 3.31 and 2 at 3.32 Å) [octahedron]", "Bi2": "6 La (4 at 3.30 and 2 at 3.31 Å) [octahedron]", "Bi3": "6 La (4 at 3.31 and 2 at 3.32 Å) [octahedron]"}, "lowest_mixture_of_other_formulas": [{"formula": "LaBi", "space_group": "Fm-3m", "share_of_atoms": 0.833, "formation_energy_eV_per_atom": -1.305, "structure_is_from": "the Materials Project"}, {"formula": "LaSn", "space_group": "Cmcm", "share_of_atoms": 0.167, "formation_energy_eV_per_atom": -0.943, "structure_is_from": "the Materials Project"}], "energy_above_that_mixture_meV_per_atom": 50}, "structure": {"cell": {"a": 8.103, "b": 14.036, "c": 8.091, "beta": 109.54}, "sites": [["La", "4i", 0.2485, 0, 0.7509], ["La", "8j", 0.2484, 0.1659, 0.2478], ["Sn", "2a", 0, 0, 0], ["Bi", "2d", 0, 0.5, 0.5], ["Bi", "4g", 0, 0.3337, 0], ["Bi", "4h", 0, 0.1681, 0.5]], "relaxed_in": "r²SCAN+rVV10", "before_relaxation": {"source": "a calculated one from the Alexandria database", "space_group": "C2/m", "cell": {"a": 8.141, "b": 14.1, "c": 8.115, "beta": 109.54}, "sites": [["La", "4i", 0.2484, 0, 0.7508], ["La", "8j", 0.2484, 0.1658, 0.2477], ["Sn", "2a", 0, 0, 0], ["Bi", "2d", 0, 0.5, 0.5], ["Bi", "4g", 0, 0.3337, 0], ["Bi", "4h", 0, 0.1681, 0.5]]}}, "notes_on_the_results": {"notes": ["The values with spin–orbit coupling rest on a further run, with no atom moved. All the others leave it out. In our tests on six compounds, our DFT code and VASP differed by 0.01 eV per atom on average in the coupling's effect on the formation energy. The coupling's change in the states at the Fermi level is only rough, above all near a band's edge, since its tetrahedra aren't corrected for the bands' curvature.", "No lower state came from starting with parallel or opposed spins."], "on_the_method": {"known_error": "On compounds with a large volume per atom in our tests, it missed measured formation enthalpies by 0.06 eV per atom and volumes by 1.7% on average. Its competing phases and elements may have used any of our builds. Put on one zero, their energies agreed within 0.13 meV per atom in nine of ten, but about one magnetic run in fifty ended in another state."}}, "run_times": {"relaxation_and_ground_state": ["The learned potential PET-MAD, first guess at the structure, which DFT may not use (12 atoms): 11 s on 4 vCPUs (AMD EPYC).", "Our DFT code, r²SCAN+rVV10 single point (12 atoms, 3×3×3 k-mesh, spin-polarised): 26 s on 4 vCPUs (AMD EPYC).", "Our DFT code, r²SCAN+rVV10 single point, 11 runs (light settings): from 7 s (12 atoms, 100 k-points) to 24 s (24 atoms, 64 k-points, spin-polarised) on 16 vCPUs (AMD EPYC), summing to 2.6 min.", "Our DFT code, r²SCAN+rVV10 relaxation, 2 runs (12 atoms): 18 s (100 k-points, 5 steps) and 24 s (6×6×6 k-mesh, 4 steps) on 16 vCPUs (AMD EPYC).", "Our DFT code, r²SCAN+rVV10 single point with band energies (12 atoms, 5×5×5 k-mesh, bands at 150 k-points): 21 s on 16 vCPUs (AMD EPYC).", "Our DFT code, r²SCAN+rVV10 single point with density of states (12 atoms, 36 k-points, 288-point k-mesh for the density of states): 16 s on 16 vCPUs (AMD EPYC).", "Our DFT code, r²SCAN+rVV10+SOC single point with density of states (12 atoms, 36 k-points, 288-point k-mesh for the density of states): 54 s on 16 vCPUs (AMD EPYC).", "Together these used 80 vCPU-minutes."]}}